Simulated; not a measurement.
{"step": "RuO(PhEt)* → Ru(PhEt)* + O*", "abbreviations": {"PhEt": "ethylbenzene, C8H10"}, "face": "Ru(10-15)", "about": "Part of a network of reactions for the thermal atomic layer deposition of Ru on itself. The slab was cut from the crystal at rev-vdW-DF2's lattice (a = 2.711, c = 4.276 Å), and is 7.2 Å thick, with its lowest 50% of atoms held. It has narrow (0001) terraces, between steps of both close-packed sorts. In rev-vdW-DF2's tests of this slab with Cl, CO and an adatom, a finer k-mesh than the energies' moved an energy of adsorption by up to 0.01 eV (0.6%), a wider cell (where the site was the same) by 0.01 eV (0.6%), and more held layers by 0.13 eV (7.0%), where the percentages are of those energies' mean size.", "method": "Plane-wave PAW DFT in our DFT code. rev-vdW-DF2 made the structures and vibrations, from starts that learned potentials proposed, and r²SCAN+rVV10, optB88-vdW and RPBE are single points on those structures. optB88-vdW is close kin to rev-vdW-DF2, so their agreement shows little, and RPBE has no dispersion, so it binds large fragments too weakly. A star marks what is adsorbed. Each fragment is alone in its cell on a clean face, where a film that grows is crowded and rough. Energies are electronic, with no zero-point energy unless they say so. The slab is Ru100, with its lowest 50 atoms held, in a cell of 1.69 nm² by 25 Å, with a dipole correction. Its k-mesh is 2×2 shifted for structures and 2×2 shifted for energies, which are extrapolated from a Gaussian smearing of 0.2 eV. Each energy had a search for lower electronic states. rev-vdW-DF2's also tested for a magnet, and the other methods have spin only where it found one. Wavenumbers are with the slab held still, so by the reduced mass the stretch of a bond to one of its atoms is too low, by up to about half where that atom is much the lighter. Reactants and products are each at their lowest found, and apart, from runs that aren't among those timed here. Atoms count as bonded within 1.22 times the sum of their covalent radii plus 0.1 Å, and hollows of different stacking aren't told apart.", "search": "The learned potential PET-MAD began 18 scans and 40 guesses with the bonds half made, and refined the lowest, which it also tried at 24 other places. Another learned potential climbed from 32 copies of the lowest tops. DFT tried 3 of the lowest paths, and a lower one may exist. Moves between sites and conformers are taken to be faster than the step. One calculator jumped between all these structures, which is the likely cause of any warning on its trajectory's energy.", "known_errors": ["Against 15 barriers of small molecules on Ru, Rh, Ir and NiAl, derived from measurements (three are those of functionals that match molecular beams, one of them RPBE), the mean absolute error was 0.41 eV (46% of the mean size) in rev-vdW-DF2, 0.50 (55%) in r²SCAN+rVV10, 0.35 (39%) in optB88-vdW and 0.16 (18%) in RPBE. On average rev-vdW-DF2 put the 7 from the gas 0.56 eV (77%) too low, the 5 splittings on the surface 0.29 eV (31%) too low and the 3 recombinations 0.28 eV (22%) too high. In rev-vdW-DF2, 29 differences between them of over 0.2 eV (0.87 on average) were 58% off, and 86% had the right sign. So rev-vdW-DF2 missed our pass mark (0.2 eV and 25%, with differences under 50% off and 85% right in sign). RPBE met it. Trends between faces are barely tested. No measured case had a halogen, a precursor or a large ligand, or was on Mo or a silicide.", "In all 26 whole reactions that were checked against tabulated enthalpies (of metal halides, carbonyls and RuO₄), all four methods put the way from the gaseous precursor to the film too far uphill, by a mean 1.6 to 1.9 eV a molecule (47% to 57% of the mean size). Their spread doesn't show this error, and how it's shared among the steps is unknown.", "A random 162 steps were searched again on PET-MAD alone, about three times as hard and from another seed. In rev-vdW-DF2 its top was over 0.1 eV lower (about 14% of a typical barrier) in 24, and that much higher in 11. Only 10 of the lower ones were converged saddles that lead to the products, and those were at most 0.5 eV lower.", "As a test of the program alone, VASP made r²SCAN+rVV10 single points on the same structures for 1099 steps of smaller fragments without spin. Its barriers differed from our DFT code's by a mean 0.004 eV (0.6% of their mean size), and by at most 0.03."], "outcome": "The top is a saddle that was converged on DFT's forces, with a negative curvature along its mode. DFT relaxations from its two sides gave the structures before and after it. Those could stop at 0.05 eV/Å, so either may be a shelf and no true minimum.", "top_above_the_reactants_eV": {"rev-vdW-DF2": 0.2, "r²SCAN+rVV10": 0.15, "optB88-vdW": 0.26, "RPBE": 0.31, "range": "0.16 eV, 70% of their mean size (0.11 eV without RPBE)"}, "reaction_energy_eV": {"rev-vdW-DF2": -0.61, "r²SCAN+rVV10": -0.72, "optB88-vdW": -0.54, "RPBE": -0.63, "range": "0.18 eV, 29% of their mean size (0.18 eV without RPBE)", "signs": "agree"}, "rates": {"about": "By transition-state theory, at kT/h over the highest in free energy of the top and the two sides, with no tunnelling, diffusion or count of equivalent paths. Where two fragments meet, a constant is per site, and is to be multiplied by both coverages. The adsorbate's atoms vibrate harmonically on a rigid slab, with imaginary modes and those under 50 cm⁻¹ raised to that, which understates the entropy of what is loosely bound.", "°C": [200, 300, 400], "forward": {"rev-vdW-DF2_zero_point_change_to_the_top_eV": 0.0, "rev-vdW-DF2_prefactor_over_the_top_at_300_°C_per_s": "6.2e+12", "log10_rate_constant_per_s": {"rev-vdW-DF2": [10.6, 11.0, 11.3], "r²SCAN+rVV10": [11.2, 11.5, 11.7], "optB88-vdW": [10.0, 10.5, 10.9], "RPBE": [9.4, 10.0, 10.5], "range": [1.8, 1.5, 1.2], "range_without_RPBE": [1.2, 1.0, 0.8]}}, "backward": {"rev-vdW-DF2_zero_point_change_to_the_top_eV": -0.01, "rev-vdW-DF2_prefactor_over_the_top_at_300_°C_per_s": "4.5e+12", "log10_rate_constant_per_s": {"rev-vdW-DF2": [4.1, 5.6, 6.7], "r²SCAN+rVV10": [3.5, 5.1, 6.3], "optB88-vdW": [4.3, 5.8, 6.8], "RPBE": [2.8, 4.5, 5.7], "range": [1.5, 1.3, 1.1], "range_without_RPBE": [0.8, 0.7, 0.5]}}}, "in_rev-vdW-DF2": {"apart": {"RuO(PhEt)*": "Ru to 5 Ru; C to 1 Ru (×4); O to 2 Ru", "Ru(PhEt)*": "Ru to 5 Ru; C to 1 Ru (×4)", "O*": "O to 2 Ru"}, "along_the_path": {"before": {"eV_against_the_top_on_the_structures_mesh": -0.01, "parting_Ru1–O20_Å": 2.11, "bonded": "Ru to 5 Ru; C to 1 Ru (×4); O to 2 Ru"}, "top": {"eV_against_the_top_on_the_structures_mesh": 0.0, "parting_Ru1–O20_Å": 2.32, "bonded": "Ru to 5 Ru; C to 1 Ru (×4); O to 2 Ru"}, "after": {"eV_against_the_top_on_the_structures_mesh": -0.09, "parting_Ru1–O20_Å": 2.9, "bonded": "Ru to 5 Ru; C to 1 Ru (×4); O to 3 Ru"}}, "at_the_top": {"bonds_to_the_slab_Å": {"Ru1–Ru(s)": [2.5, 2.51, 2.54, 2.7, 2.71], "C9–Ru(s)": [2.49], "C10–Ru(s)": [2.17], "C14–Ru(s)": [2.16], "C16–Ru(s)": [2.41], "O20–Ru(s)": [2.01, 2.09]}, "own_bonds_Å": {"C2–C6": 1.52, "C6–C9": 1.51, "C9–C10": 1.44, "C10–C12": 1.44, "C12–C14": 1.44, "C14–C16": 1.44, "Ru1–C18": 2.12, "C9–C18": 1.45, "C16–C18": 1.45, "Ru1–O20": 2.32}, "bader_charge_e": -0.84, "bader_charges_e": {"Ru1": 0.31, "C2": -0.04, "C6": 0.06, "C9": -0.07, "C10": -0.11, "C12": -0.1, "C14": -0.1, "C16": -0.1, "C18": -0.13, "O20": -0.9}, "work_function_eV": {"clean": 4.87, "with_it": 4.08}, "d_band_centre_of_the_bonded_atoms_when_clean_eV": -1.46, "largest_move_of_a_slab_atom_Å": 0.13, "wavenumbers_cm-1": "96i 52 70 80 128 134 162 179 186 235 243 274 282 317 354 392 471 481 504 531 561 638 712 741 760 780 795 853 859 923 951 954 971 1017 1060 1105 1112 1146 1232 1244 1292 1317 1333 1361 1392 1405 1411 1419 1439 1467 2612 2821 2898 2968 2984 3000 3025 3064 3073 3091", "structure_Å": "Ru1 0.00 0.00 0.54; C2 2.99 -2.75 2.24; H3 3.08 -3.67 2.83; H4 2.57 -3.09 1.25; H5 4.02 -2.34 2.16; C6 2.01 -1.77 2.87; H7 1.00 -2.20 2.82; H8 2.25 -1.66 3.95; C9 1.97 -0.37 2.29; C10 3.19 0.33 1.97; H11 4.16 -0.13 2.17; C12 3.16 1.74 1.71; H13 4.12 2.27 1.63; C14 1.97 2.51 1.96; H15 2.07 3.58 2.18; C16 0.75 1.81 2.22; H17 -0.12 2.39 2.54; C18 0.76 0.39 2.49; H19 -0.01 -0.04 3.14; O20 -1.14 -2.00 0.82; Ru(s) -0.68 1.33 -1.51; Ru(s) 0.72 -1.18 -1.54; Ru(s) -1.95 -0.96 -0.70; Ru(s) 1.27 2.30 -0.08; Ru(s) 2.63 -0.07 -0.09; Ru(s) -0.63 -3.33 -0.70"}}, "notes": ["Whatever has over nine atoms other than H is in a wider cell than the rest. Each energy is taken against its own cell's clean slab."], "notes_on_the_results": {"doubts": ["Ru(PhEt)* has a ring that lies on the slab, and holds its Ru by only one carbon, so it's well on the way to splitting."]}, "run_times": ["a search for a fragment's poses with the learned potential PET-MAD (120 atoms): 1,194 s on 16 vCPUs (AMD EPYC).", "a search for a step's saddles with the learned potential PET-MAD (120 atoms): 787 s on 16 vCPUs (AMD EPYC).", "rev-vdW-DF2 search for a saddle and its ends in our DFT code, with the learned potential PET-MAD choosing the steps, 2 runs (120 atoms): 1,349 to 1,703 s each on 16 vCPUs (AMD EPYC, Intel Xeon).", "rev-vdW-DF2 relaxation of a slab in our DFT code (100 atoms): 60 s on 16 vCPUs (AMD EPYC).", "rev-vdW-DF2 single point on a slab in our DFT code, with a search for lower electronic states, 3 runs (100 to 120 atoms): 44 to 722 s each on 16 vCPUs (AMD EPYC).", "r²SCAN+rVV10 single point on a slab in our DFT code, with a search for lower electronic states, 2 runs (100 to 120 atoms): 226 to 448 s each on 16 vCPUs (AMD EPYC).", "optB88-vdW single point on a slab in our DFT code, with a search for lower electronic states, 2 runs (100 to 120 atoms): 54 to 83 s each on 16 vCPUs (AMD EPYC).", "RPBE single point on a slab in our DFT code, with a search for lower electronic states, 2 runs (100 to 120 atoms): 59 to 60 s each on 16 vCPUs (AMD EPYC, Intel Xeon).", "searches for saddles and their ends with a learned potential, and not DFT (120 atoms): 28 s on one shared H100.", "rev-vdW-DF2 force constants of an adsorbate by finite differences in our DFT code, 4 runs (120 atoms): 1,133 to 2,269 s each on 16 vCPUs (AMD EPYC, Intel Xeon)."]}